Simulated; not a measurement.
{"formula": "AuOF", "space_group": "R-3", "property": "point defect", "of": {"defect": "O vacancy"}, "method": {"name": "HSE06 supercell at one k-point, with the atoms held where r²SCAN left them after a search in PBEsol, and corrected for its size", "program": "VASP 6.6.1, with our DFT code for the band gap and the permittivities, and pydefect 0.10.1 for the correction", "known_error": "Seven anion vacancies' levels were 0.5 eV from measured ones on average."}, "notes": ["Charges from +2 to −2 were calculated, in a supercell of 72 atoms whose images lie 11.3 Å apart. There, at one mean-value k-point, away from Γ, VASP relaxed ten defect structures with PBEsol, and then, with r²SCAN, the best at each charge that the defect held. A relaxation stops, often at its first step in the second functional, once it is predicted to gain under 4 meV more in the first or 8 meV in the second, and that gain is counted. One that runs out of steps may have up to 50 meV left. The size correction (after Kumagai and Oba) uses a static permittivity of 4.9 to 5.1 by axis.", "The remaining notes are on the crystal's structure and ground state.", "In our tests on compounds of Rh, Ir, Pd, Pt or Au with oxygen or a halogen, the gap in r²SCAN was typically 30 to 50% narrower than HSE06's, which may itself be too wide."], "caution": "Some of these results are doubtful; see the notes after them.", "values": {"host_band_gap_eV": 3.23, "stable_charges": [0, -1], "further_charges_may_be_stable": true, "transition_levels": [{"charges": "0/-1", "above_valence_band_eV": 2.77, "below_conduction_band_eV": 0.46}]}, "structure": {"cell": {"a": 13.35, "c": 6.239}, "sites": [["Au", "18f", 0.0537, 0.4658, 0.1795], ["O", "18f", 0.0054, 0.5837, 0.1201], ["F", "18f", 0.0725, 0.2136, 0.7899]], "relaxed_in": "r²SCAN", "starting_structure": "a guess, made by putting other elements into another crystal's structure, and relaxing or resizing it with learned potentials"}, "ground_state": {"method": "r²SCAN", "program": "our DFT code", "energy_above_hull_meV_per_atom": 0, "magnetic_order": "none"}, "notes_on_the_results": {"notes": ["VASP then ran HSE06 on two of the defect's structures and on the perfect cell, with the atoms held. Those are the states that were stable in r²SCAN or might become so, and the hybrid hasn't tested any other charge. The valence-band top is the perfect cell's highest level, moved by r²SCAN's step from its k-point to the true top, and the gap of 3.2 eV is HSE06's by our DFT code. These values leave out spin–orbit coupling, which narrows the ground state's gap by 0.03 eV.", "As the Fermi level rises through the gap, the defect's charge goes from 0 to −1. (0/−1) lies 2.77 eV above the valence-band top and 0.46 eV below the conduction-band bottom. No positive state was found to be stable in the gap.", "Counting from the valence-band top, the study from r²SCAN's energies, in the same gap, has (0/−1) at 2.68 eV.", "At a charge of 0, its 3 nearest Au (at first 1.98 to 2.01 Å away) move about 0.25 Å inwards. At a charge of −1, with one unpaired electron and 53% of the atoms' spin on two Au, its 3 nearest Au (at first 1.98 to 2.01 Å away) move about 0.25 Å inwards.", "At a charge of −1, HSE06 leaves a force of 0.7 eV/Å, net of any in the perfect cell, on an atom, so that state might gain up to some tenths of an eV by relaxing.", "The study in r²SCAN has these doubts, which the hybrid hasn't tested. With the Fermi level at the valence-band top, F on O's site and a distant vacancy of F together cost 2.3 eV less, so there this vacancy may turn into such a pair.", "HSE06 often makes so wide a gap too narrow, by a few tenths of an eV or, in the widest, by over 2 eV, so levels may lie further from one edge or both than is given, and one just inside the true gap may be missed."]}, "run_times": {"this_property": ["Our DFT code, r²SCAN single point (18 atoms, 32 k-points): 9 s on 4 vCPUs (AMD EPYC).", "Our DFT code, HSE06 single point with band energies (18 atoms, 32 k-points, bands at 2 k-points): 71 s on 16 vCPUs (AMD EPYC).", "Our DFT code, r²SCAN single point with band energies (18 atoms, 80 k-points, bands at 4 k-points): 12 s on 4 vCPUs (AMD EPYC).", "Our DFT code, r²SCAN DFPT Γ-point phonons, permittivity and Born charges with their ground state (18 atoms, 54 k-points, further k-points of its own for the field's response): 44 s on 16 vCPUs (AMD EPYC).", "pydefect, finite-size charge corrections, 11 runs: 2 to 3 s each on 4 vCPUs (AMD EPYC), summing to 28 s.", "Its runs, timed or not, include those on the perfect crystal, and the semilocal search for the defect's structures."]}}